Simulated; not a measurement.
{"subject": "Diffusion of Cl in place of Ti, with one Ti vacancy, along the (113) twin boundary of TiSi2 (C54)", "series": ["Vacancies, alone or with a guest, diffusing along the (113) twin boundary of TiSi2 (C54), in which the moving element changes", "Diffusion of Cl in place of Ti, with one Ti vacancy, along grain boundaries of TiSi2 (C54), in which the boundary changes"], "method": "Plane-wave PAW r²SCAN, at a cutoff of 360 eV, with no spin–orbit coupling, zero-point energy, tunnelling or entropy. The periodic cell has 144 sites and one defect, 8.3 Å from its images. Its size is fixed, as are the atoms at its second boundary, 14.3 Å away. The perfect crystal's cell has 96 sites, and meshes that are about as dense. The perfect crystal's lowest form was also relaxed in r²SCAN in a cell of 384 sites. That changes its lowest energy by -0.21 eV in r²SCAN, and the segregation energies count from there. PBEsol and RPBE take r²SCAN's change. The perfect crystal's barriers are still the smaller cell's. A learned potential proposed the defect's forms and the hops between them, some of several atoms at once, within about 4.5 Å of the boundary. An optimiser of ours then relaxed on r²SCAN's forces the forms that might be lowest, and the forms and saddles of the lowest routes, aiming at 0.03 eV/Å, on 5 k-points and with a Gaussian smearing of 0.25 eV. Those runs had no spin. It passed by those of the host's hops that the potential, corrected by the case's DFT results, put about 0.3 eV or more under their route's top. For some lesser hop it found only a path that stays under the route's top, and no saddle. Hops in which atoms pass from site to site in a ring round the cell, or that take an antisite about half its width from the rest of the defect, were left out. Each relaxed hop was traced from end to end, in steps that move no atom by more than about 1 Å, so a short one may have no points but its ends and its top. No frequencies were calculated. Each energy is a single point on 28 k-points, with a search for lower electronic states, extrapolated from a smearing of 0.15 eV. There the program solves a few k-points and interpolates to the rest, and the search's trials take a coarser mesh. The other methods are such single points on r²SCAN's deciding structures, on 28 k-points, scaled to their own volume of TiSi2: PBEsol (390 eV, lengths × 0.996) and RPBE (390 eV, lengths × 1.0114). Lengths, charges and moments are r²SCAN's. A route is a chain of hops that carries Cl on without end, at least partly along the named direction, and its migration barrier is its highest point over that defect's lowest form. A guest and its vacancy or extra atom travel together, within about half the cell's width, so routes on which they part are left out. Of the host's atoms only Ti was sent from site to site, so forms and routes with antisites weren't sought, though any that turned up count. They could raise or lower the barrier. Each migration barrier counts from the lowest state in its own cell, so where the boundary binds the mover it can have a higher one than the crystal and still carry more.", "known_errors": "In random cases without a gap, a second search, twice as hard and on another potential, changed the easiest direction's value by 0.03 eV on average (2% of the mean value), and by over 0.1 eV in 4 of 32, and the other direction's by 0.02 eV on average (1% of the mean value), and by over 0.1 eV in 3 of 32. In tests, mostly of metals' grain boundaries, a new search in a cell of about twice the area changed the easiest direction's value by 0.15 eV on average (8% of the mean value), and by over 0.1 eV in 7 of 12, and the other direction's by 0.13 eV on average (6% of the mean value), and by over 0.1 eV in 3 of 11. One ordered boundary or interface at 0 K isn't a real one, which is more disordered and has many routes. ", "lab_check": "Too few measurements could be compared to pass or fail our migration barriers in conducting compounds. The mean error of r²SCAN was 1.56 eV for 3 loosely measured activation energies of guests in films of TiN (205% of their size, with all of ours too high). Such measurements disagree widely, and a film may have open gaps between its grains.", "clean_boundary": {"method": "r²SCAN", "crystal": "C54", "disorientation_deg": 68.98, "energy_J_m2": 1.369, "excess_volume_A": 0.21, "roomiest_hole_radius_A": 2.13, "roomiest_hole_radius_in_the_bulk_A": 1.74, "repeat_in_coincidence_cells": 1, "found_by": "A search of 7,218 trials on interatomic potentials, ranked by the learned PET-MAD, varied the grains' slide, the boundary's number of atoms and its repeat, at the crystal's composition. r²SCAN relaxed the lowest candidates, and this is the lowest of those that ended soundly, or the simplest that ties with it. Another form lies within 3% of its energy."}, "doubts": ["At the boundary a lone Ti vacancy's lowest route passes through antisites in r²SCAN. Those weren't sought systematically beside the guest, so the guest's barrier may be too high, and its values don't compare with that vacancy's.", "Some of these results are doubtful; see the notes after them."], "in_the_perfect_crystal": [{"defect": "Cl in place of Ti, with one Ti vacancy", "searched": {"PET-MAD": {"starts": 34, "forms": 42, "paths": 395}, "r²SCAN": {"forms": 17, "paths": 4, "further_tops_looked_at": 13}}, "forms": [{"form": "A", "Cl": {"neighbours_A": {"Ti": [2.41, 2.58, 2.72], "Si": [2.78, 2.81, 2.88, 2.9, 3.06, 3.09]}, "next_atom_beyond_those_A": 3.15, "Voronoi_volume_A3": 17.3, "from_the_nearest_Ti_site_A": 2.45, "Bader_charge_e": -0.76}, "antisites": ["Cl on Si, 2.7 Å from the empty site", "Si on Ti, 3.2 Å from the empty site"], "element_of_the_empty_site": "Ti", "emptiest_Ti_site_before_it_was_emptied": {"neighbours_A": {"Si": [2.55, 2.55, 2.55, 2.55, 2.74, 2.74, 2.74, 2.74, 2.78, 2.78], "Ti": [3.19, 3.19, 3.19, 3.19]}, "next_atom_beyond_those_A": 4.18, "Voronoi_volume_A3": 14.0}, "nearest_atom_to_that_site_now_A": 2.39, "Cl_to_that_A": 2.82, "host_atoms_well_off_their_sites": 1, "over_the_lowest_form_eV": {"r²SCAN": 0.0}}, {"form": "B", "Cl": {"neighbours_A": {"Ti": [2.43, 2.62, 2.74, 2.77], "Si": [2.75, 2.8, 2.87, 2.97, 2.99, 3.06]}, "next_atom_beyond_those_A": 3.19, "Voronoi_volume_A3": 16.1, "from_the_nearest_Ti_site_A": 2.48, "Bader_charge_e": -0.78}, "antisites": ["Cl on Si, 6.5 Å from the empty site", "Si on Ti, 4.6 Å from the empty site"], "element_of_the_empty_site": "Ti", "emptiest_Ti_site_before_it_was_emptied": {"neighbours_A": {"Si": [2.55, 2.55, 2.55, 2.55, 2.74, 2.74, 2.74, 2.74, 2.78, 2.78], "Ti": [3.19, 3.19, 3.19, 3.19]}, "next_atom_beyond_those_A": 4.18, "Voronoi_volume_A3": 14.0}, "nearest_atom_to_that_site_now_A": 2.31, "Cl_to_that_A": 6.5, "host_atoms_well_off_their_sites": 1, "over_the_lowest_form_eV": {"r²SCAN": 0.44}}, {"form": "C", "Cl": {"neighbours_A": {"Ti": [2.43, 2.62, 2.7, 2.75], "Si": [2.75, 2.79, 2.91, 2.97, 3.03, 3.06]}, "next_atom_beyond_those_A": 3.2, "Voronoi_volume_A3": 16.1, "from_the_nearest_Ti_site_A": 2.49, "Bader_charge_e": -0.78}, "antisites": ["Cl on Si, 4.2 Å from the empty site", "Si on Ti, 4.8 Å from the empty site"], "element_of_the_empty_site": "Ti", "emptiest_Ti_site_before_it_was_emptied": {"neighbours_A": {"Si": [2.55, 2.55, 2.55, 2.55, 2.74, 2.74, 2.74, 2.74, 2.78, 2.78], "Ti": [3.19, 3.19, 3.19, 3.19]}, "next_atom_beyond_those_A": 4.18, "Voronoi_volume_A3": 14.0}, "nearest_atom_to_that_site_now_A": 2.36, "Cl_to_that_A": 4.2, "host_atoms_well_off_their_sites": 1, "over_the_lowest_form_eV": {"r²SCAN": 0.61}}, {"form": "D", "Cl": {"neighbours_A": {"Si": [2.24, 2.26]}, "next_atom_beyond_those_A": 2.51, "Voronoi_volume_A3": 16.4, "from_the_nearest_Ti_site_A": 1.03, "Bader_charge_e": -0.94}, "emptiest_Ti_site_before_it_was_emptied": {"neighbours_A": {"Si": [2.55, 2.55, 2.55, 2.55, 2.74, 2.74, 2.74, 2.74, 2.78, 2.78], "Ti": [3.19, 3.19, 3.19, 3.19]}, "next_atom_beyond_those_A": 4.18, "Voronoi_volume_A3": 14.0}, "nearest_atom_to_that_site_now_A": 2.2, "Cl_to_that_A": 5.07, "over_the_lowest_form_eV": {"r²SCAN": 1.01}}], "main_hops": [{"hop": 1, "between_forms": ["D", "B"], "atoms_that_move_A": [["Si", 3.41], ["Cl", 1.93]], "Cl_at_the_top": {"neighbours_A": {"Si": [2.28, 2.29], "Ti": [2.5, 2.53]}, "next_atom_beyond_those_A": 3.01, "Voronoi_volume_A3": 16.7, "Bader_charge_e": -0.93}, "top_over_its_two_ends_eV": {"r²SCAN": [2.17, 2.74]}, "top_over_the_lowest_form_eV": {"r²SCAN": 3.18}}, {"hop": 2, "between_forms": ["B", "C"], "atoms_that_move_A": [["Ti", 3.22]], "Ti_at_the_top": {"neighbours_A": {"Si": [2.48, 2.52, 2.56, 2.69, 2.7, 2.74, 2.87, 3.08]}, "next_atom_beyond_those_A": 3.39, "Voronoi_volume_A3": 18.3, "Bader_charge_e": 1.28}, "top_over_its_two_ends_eV": {"r²SCAN": [3.22, 3.05]}, "top_over_the_lowest_form_eV": {"r²SCAN": 3.66}}], "lowest_route_in_any_direction": {"hops_in_a_repeat": 36, "repeat_A": 4.75, "highest_hop": 2, "migration_barrier_eV": {"r²SCAN": 3.66, "PBEsol": 3.9, "RPBE": 3.44}}}], "at_the_boundary": [{"defect": "Cl in place of Ti, with one Ti vacancy", "searched": {"PET-MAD": {"starts": 126, "forms": 401, "paths": 1715}, "r²SCAN": {"forms": 149, "paths": 40, "further_tops_looked_at": 97}}, "forms": [{"form": "A", "Cl": {"height_A": 0.21, "neighbours_A": {"Ti": [2.49, 2.53], "Si": [2.7, 2.83, 2.94, 2.99, 3.11, 3.13]}, "next_atom_beyond_those_A": 3.17, "Voronoi_volume_A3": 18.6, "from_the_nearest_Ti_site_A": 1.42, "Bader_charge_e": -0.73}, "emptiest_Ti_site_before_it_was_emptied": {"height_A": 1.2, "neighbours_A": {"Si": [2.51, 2.51, 2.54, 2.63, 2.64, 2.65, 2.68, 2.86]}, "next_atom_beyond_those_A": 3.15, "Voronoi_volume_A3": 15.1}, "nearest_atom_to_that_site_now_A": 1.53, "Cl_to_that_A": 3.89, "host_atoms_well_off_their_sites": 5, "over_the_lowest_form_eV": {"r²SCAN": 0.0}}, {"form": "B", "Cl": {"height_A": 0.31, "neighbours_A": {"Ti": [2.52, 2.53]}, "next_atom_beyond_those_A": 2.86, "Voronoi_volume_A3": 19.0, "from_the_nearest_Ti_site_A": 1.58}, "emptiest_Ti_site_before_it_was_emptied": {"height_A": 1.2, "neighbours_A": {"Si": [2.51, 2.51, 2.54, 2.63, 2.64, 2.65, 2.68, 2.86]}, "next_atom_beyond_those_A": 3.15, "Voronoi_volume_A3": 15.1}, "nearest_atom_to_that_site_now_A": 1.38, "Cl_to_that_A": 3.62, "host_atoms_well_off_their_sites": 2, "over_the_lowest_form_eV": {"r²SCAN": 0.08}}, {"form": "C", "Cl": {"height_A": 0.06, "neighbours_A": {"Ti": [2.39, 2.52], "Si": [2.71, 2.86, 2.94, 2.94]}, "next_atom_beyond_those_A": 3.1, "Voronoi_volume_A3": 18.6, "from_the_nearest_Ti_site_A": 1.47}, "emptiest_Ti_site_before_it_was_emptied": {"height_A": 1.33, "neighbours_A": {"Si": [2.52, 2.55, 2.55, 2.57, 2.62, 2.8, 2.82, 2.86], "Ti": [3.13]}, "next_atom_beyond_those_A": 3.24, "Voronoi_volume_A3": 15.9}, "nearest_atom_to_that_site_now_A": 2.19, "Cl_to_that_A": 5.12, "host_atoms_well_off_their_sites": 1, "over_the_lowest_form_eV": {"r²SCAN": 0.98}}, {"form": "D", "Cl": {"height_A": 0.6, "neighbours_A": {"Si": [2.38], "Ti": [2.51]}, "next_atom_beyond_those_A": 2.91, "Voronoi_volume_A3": 22.1, "from_the_nearest_Ti_site_A": 1.38, "Bader_charge_e": -0.76}, "emptiest_Ti_site_before_it_was_emptied": {"height_A": 0.5, "neighbours_A": {"Si": [2.56, 2.58, 2.63, 2.65, 2.66, 2.7, 2.73, 2.8, 2.91, 2.96]}, "next_atom_beyond_those_A": 3.24, "Voronoi_volume_A3": 15.3}, "nearest_atom_to_that_site_now_A": 1.92, "Cl_to_that_A": 1.92, "host_atoms_well_off_their_sites": 2, "over_the_lowest_form_eV": {"r²SCAN": 0.99}}, {"form": "E", "Cl": {"height_A": 0.43, "neighbours_A": {"Ti": [2.38, 2.41]}, "next_atom_beyond_those_A": 2.91, "Voronoi_volume_A3": 19.0, "from_the_nearest_Ti_site_A": 1.12, "Bader_charge_e": -0.73}, "emptiest_Ti_site_before_it_was_emptied": {"height_A": 1.33, "neighbours_A": {"Si": [2.52, 2.55, 2.55, 2.57, 2.62, 2.8, 2.82, 2.86], "Ti": [3.13]}, "next_atom_beyond_those_A": 3.24, "Voronoi_volume_A3": 15.9}, "nearest_atom_to_that_site_now_A": 1.31, "Cl_to_that_A": 4.19, "host_atoms_well_off_their_sites": 1, "over_the_lowest_form_eV": {"r²SCAN": 1.0}}, {"form": "F", "Cl": {"height_A": 0.38, "neighbours_A": {"Ti": [2.29, 2.44]}, "next_atom_beyond_those_A": 2.78, "Voronoi_volume_A3": 18.3, "from_the_nearest_Ti_site_A": 1.26, "Bader_charge_e": -0.75}, "emptiest_Ti_site_before_it_was_emptied": {"height_A": 0.5, "neighbours_A": {"Si": [2.56, 2.58, 2.63, 2.65, 2.66, 2.7, 2.73, 2.8, 2.91, 2.96]}, "next_atom_beyond_those_A": 3.24, "Voronoi_volume_A3": 15.3}, "nearest_atom_to_that_site_now_A": 2.37, "Cl_to_that_A": 3.96, "host_atoms_well_off_their_sites": 2, "over_the_lowest_form_eV": {"r²SCAN": 1.28}}, {"form": "G", "Cl": {"height_A": 0.14, "neighbours_A": {"Ti": [2.48, 2.51, 2.7], "Si": [2.75, 2.82, 2.82, 2.84, 3.07]}, "next_atom_beyond_those_A": 3.13, "Voronoi_volume_A3": 17.3, "from_the_nearest_Ti_site_A": 1.19, "Bader_charge_e": -0.75}, "emptiest_Ti_site_before_it_was_emptied": {"height_A": 1.96, "neighbours_A": {"Si": [2.47, 2.54, 2.59, 2.59, 2.62, 2.71, 2.73, 2.79, 2.8, 2.91], "Ti": [3.12, 3.13, 3.23]}, "next_atom_beyond_those_A": 4.03, "Voronoi_volume_A3": 14.3}, "nearest_atom_to_that_site_now_A": 2.21, "Cl_to_that_A": 4.92, "host_atoms_well_off_their_sites": 2, "over_the_lowest_form_eV": {"r²SCAN": 1.29}}, {"form": "H", "Cl": {"height_A": 0.64, "neighbours_A": {"Ti": [2.49, 2.55], "Si": [2.5]}, "next_atom_beyond_those_A": 3.01, "Voronoi_volume_A3": 21.5, "from_the_nearest_Ti_site_A": 1.28, "Bader_charge_e": -0.77}, "antisites": ["Si on Ti, 4.8 Å from the empty site", "Ti on Si, 2.9 Å from the empty site"], "atoms_between_sites": ["Cl", "Si", "Si"], "element_of_the_empty_site": "Ti", "emptiest_Ti_site_before_it_was_emptied": {"height_A": 1.96, "neighbours_A": {"Si": [2.47, 2.54, 2.59, 2.59, 2.62, 2.71, 2.73, 2.79, 2.8, 2.91], "Ti": [3.12, 3.13, 3.23]}, "next_atom_beyond_those_A": 4.03, "Voronoi_volume_A3": 14.3}, "nearest_atom_to_that_site_now_A": 0.35, "Cl_to_that_A": 4.23, "host_atoms_well_off_their_sites": 4, "over_the_lowest_form_eV": {"r²SCAN": 2.24}}, {"form": "I", "Cl": {"height_A": 0.28, "neighbours_A": {"Si": [2.17, 2.65, 2.85], "Ti": [2.59, 2.64]}, "next_atom_beyond_those_A": 3.06, "Voronoi_volume_A3": 18.8, "from_the_nearest_Ti_site_A": 2.43, "Bader_charge_e": -0.88}, "emptiest_Ti_site_before_it_was_emptied": {"height_A": 1.33, "neighbours_A": {"Si": [2.52, 2.55, 2.55, 2.57, 2.62, 2.8, 2.82, 2.86], "Ti": [3.13]}, "next_atom_beyond_those_A": 3.24, "Voronoi_volume_A3": 15.9}, "nearest_atom_to_that_site_now_A": 2.16, "Cl_to_that_A": 4.21, "host_atoms_well_off_their_sites": 3, "over_the_lowest_form_eV": {"r²SCAN": 2.63}}, {"form": "J", "Cl": {"height_A": 1.06, "neighbours_A": {"Si": [2.24, 2.44, 2.48]}, "next_atom_beyond_those_A": 2.9, "Voronoi_volume_A3": 19.1, "from_the_nearest_Ti_site_A": 1.23, "Bader_charge_e": -0.83}, "emptiest_Ti_site_before_it_was_emptied": {"height_A": 1.33, "neighbours_A": {"Si": [2.52, 2.55, 2.55, 2.57, 2.62, 2.8, 2.82, 2.86], "Ti": [3.13]}, "next_atom_beyond_those_A": 3.24, "Voronoi_volume_A3": 15.9}, "nearest_atom_to_that_site_now_A": 2.23, "Cl_to_that_A": 4.19, "host_atoms_well_off_their_sites": 3, "over_the_lowest_form_eV": {"r²SCAN": 2.8}}], "main_hops": [{"hop": 1, "between_forms": ["J", "I"], "atoms_that_move_A": [["Cl", 1.67]], "Cl_at_the_top": {"height_A": 0.32, "neighbours_A": {"Si": [2.18, 2.49, 2.69], "Ti": [2.75]}, "next_atom_beyond_those_A": 3.04, "Voronoi_volume_A3": 19.8, "Bader_charge_e": -0.85}, "top_over_its_two_ends_eV": {"r²SCAN": [0.25, 0.42]}, "top_over_the_lowest_form_eV": {"r²SCAN": 3.05}}, {"hop": 2, "between_forms": ["F", "C"], "atoms_that_move_A": [["Ti", 3.32], ["Si", 1.52], ["Cl", 1.35], ["Si", 1.25], ["Si", 1.09]], "Cl_at_the_top": {"height_A": 0.51, "neighbours_A": {"Ti": [2.28, 2.54], "Si": [2.78, 2.81, 2.98, 3.0]}, "next_atom_beyond_those_A": 3.14, "Voronoi_volume_A3": 18.7, "Bader_charge_e": -0.73}, "top": "A saddle that converged only to 0.17 eV/Å.", "top_over_its_two_ends_eV": {"r²SCAN": [1.81, 2.11]}, "top_over_the_lowest_form_eV": {"r²SCAN": 3.09}}, {"hop": 3, "between_forms": ["E", "G"], "atoms_that_move_A": [["Ti", 3.01], ["Si", 1.7]], "Ti_at_the_top": {"height_A": 1.35, "neighbours_A": {"Si": [2.4, 2.5, 2.51, 2.53, 2.62, 2.79], "Ti": [2.84]}, "next_atom_beyond_those_A": 3.21, "Voronoi_volume_A3": 17.4, "Bader_charge_e": 1.16}, "top_over_its_two_ends_eV": {"r²SCAN": [2.22, 1.93]}, "top_over_the_lowest_form_eV": {"r²SCAN": 3.22}}, {"hop": 4, "between_forms": ["one that isn't listed", "one that isn't listed"], "atoms_that_move_A": [["Si", 3.48], ["Si", 1.0]], "Si_at_the_top": {"height_A": 1.48, "neighbours_A": {"Cl": [2.18], "Si": [2.24]}, "next_atom_beyond_those_A": 2.5, "Voronoi_volume_A3": 15.4, "Bader_charge_e": 0.09}, "top_over_the_lowest_form_eV": {"r²SCAN": 3.91}}, {"hop": 5, "between_forms": ["H", "D"], "atoms_that_move_A": [["Si", 3.32], ["Ti", 2.39], ["Si", 2.09]], "Si_at_the_top": {"height_A": 1.22, "neighbours_A": {"Si": [2.25, 2.28, 2.34], "Ti": [2.45, 2.64]}, "next_atom_beyond_those_A": 2.88, "Voronoi_volume_A3": 14.9}, "top_over_its_two_ends_eV": {"r²SCAN": [1.77, 3.02]}, "top_over_the_lowest_form_eV": {"r²SCAN": 4.01}}], "lowest_route_along_[1-10]": {"highest_hop": 3, "migration_barrier_eV": {"r²SCAN": 3.22, "PBEsol": 3.03, "RPBE": 2.89}}, "lowest_route_along_the_normal_to_[1-10]": {"highest_hop": 5, "migration_barrier_eV": {"r²SCAN": 4.01, "PBEsol": 4.51, "RPBE": 3.81}}}], "result": {"in the perfect crystal": {"migration_barrier_eV": {"r²SCAN": 3.66, "PBEsol": 3.9, "RPBE": 3.44}}, "along [1-10]": {"migration_barrier_eV": {"r²SCAN": 3.22, "PBEsol": 3.03, "RPBE": 2.89}}, "along the normal to [1-10]": {"migration_barrier_eV": {"r²SCAN": 4.01, "PBEsol": 4.51, "RPBE": 3.81}}, "segregation_energy_eV_negative_if_bound": {"r²SCAN": -4.08, "PBEsol": -3.73, "RPBE": -3.65}, "easiest_top_over_the_lowest_state_in_the_perfect_crystal_eV": {"r²SCAN": -0.86, "PBEsol": -0.7, "RPBE": -0.76}, "easiest_direction_less_the_perfect_crystal_eV": {"r²SCAN": -0.45, "PBEsol": -0.88, "RPBE": -0.55}, "agreement": "The methods agree on the sign. In r²SCAN, PBEsol and RPBE the migration barrier is lower along the boundary. They span 0.43 eV, or 49% of the largest.", "with_the_segregation_energy_counted": {"about": "That difference plus the segregation energy is the change in the activation energy of the flux that this defect carries, while it's dilute and in equilibrium with the perfect crystal. A strongly bound one soon fills its sites, and then gains less. Another defect may carry more.", "easiest_direction_less_the_perfect_crystal_eV": {"r²SCAN": -4.53, "PBEsol": -4.61, "RPBE": -4.2}, "agreement": "The methods agree on the sign. In r²SCAN, PBEsol and RPBE that flux has a lower activation energy along the boundary. They span 0.41 eV, or 9% of the largest."}, "log10_rates": {"about": "The common logarithm of (kT/h) exp(−E/kT), per second, with that migration barrier as E. The prefactor is assumed, and entropies and correlation are left out, so it may be off by a few powers of ten. It's for a defect that is already there.", "at_100_C": {"easiest direction": {"r²SCAN": -30.6, "PBEsol": -28.0, "RPBE": -26.1, "spread": 4.5}, "perfect crystal": {"r²SCAN": -36.5, "PBEsol": -39.8, "RPBE": -33.6, "spread": 6.2}}, "at_400_C": {"easiest direction": {"r²SCAN": -11.0, "PBEsol": -9.5, "RPBE": -8.5, "spread": 2.5}, "perfect crystal": {"r²SCAN": -14.3, "PBEsol": -16.1, "RPBE": -12.6, "spread": 3.5}}}}, "structures": {"of": "Cl in place of Ti, with one Ti vacancy, at the boundary, relaxed in r²SCAN", "cell_A": [[9.5151, 0.0, 0.0], [3.6002, 7.5218, 0.0], [0.0, 0.0, 28.5201]], "boundary_at_z_A": 14.26, "symbols": "Si Si Si Si Si Si Si Si Si Si Si Si Ti Ti Ti Ti Ti Ti Ti Ti Si Si Si Si Si Si Si Si Si Si Si Si Si Si Si Si Si Si Si Si Si Si Si Si Si Si Si Si Si Si Si Si Si Si Si Si Si Si Si Si Si Si Si Si Si Si Si Si Si Si Si Si Si Si Si Si Si Si Si Si Si Si Si Si Si Si Si Si Si Si Si Si Si Si Si Si Si Si Si Si Si Si Si Si Ti Ti Ti Ti Ti Ti Ti Ti Ti Ti Ti Ti Ti Ti Ti Ti Ti Ti Ti Ti Ti Ti Ti Ti Ti Ti Ti Ti Ti Ti Ti Ti Ti Ti Ti Ti Ti Ti Cl", "lowest_form_A": [[0.09, 6.03, 0.62], [2.33, 2.71, 0.8], [2.41, 7.12, 0.99], [1.09, 3.11, 26.73], [-0.12, 5.99, 26.88], [1.19, 0.91, 28.02], [4.85, 6.03, 0.62], [7.09, 2.71, 0.8], [7.17, 7.12, 0.99], [5.85, 3.11, 26.73], [4.64, 5.99, 26.88], [5.94, 0.91, 28.02], [-0.02, 3.61, 1.32], [1.09, 0.76, 1.96], [3.6, 1.86, 27.32], [2.4, 4.92, 28.02], [4.74, 3.61, 1.32], [5.85, 0.76, 1.96], [8.36, 1.86, 27.32], [7.16, 4.92, 28.02], [2.35, 4.87, 2.14], [3.52, 1.9, 2.76], [0.04, 5.93, 3.02], [1.17, 3.08, 3.52], [1.13, 0.72, 4.5], [1.17, 5.33, 5.13], [3.58, 1.82, 5.27], [3.6, 6.44, 5.86], [3.53, 4.13, 6.85], [-0.05, 1.21, 7.43], [1.23, 5.24, 7.63], [2.41, 2.32, 8.18], [2.32, 0.01, 9.19], [2.35, 4.65, 9.79], [-0.03, 1.12, 9.93], [0.02, 5.72, 10.68], [0.09, 3.35, 11.49], [1.19, 0.43, 11.95], [2.28, 4.49, 12.35], [3.73, 1.48, 12.62], [3.54, 6.0, 13.91], [3.69, 1.48, 14.9], [1.31, 4.76, 14.96], [0.29, 0.88, 15.28], [1.36, 2.68, 16.43], [0.11, 5.54, 17.05], [3.53, 1.52, 17.29], [2.41, 4.5, 17.77], [2.47, 6.82, 18.76], [2.41, 2.19, 19.39], [0.0, 5.69, 19.54], [-0.01, 1.09, 20.1], [0.05, 3.4, 21.11], [3.65, 6.32, 21.68], [2.37, 2.3, 21.88], [1.19, 5.2, 22.44], [1.27, 7.52, 23.44], [1.24, 2.9, 24.06], [3.57, 6.43, 24.2], [3.55, 1.8, 24.78], [3.61, 4.06, 25.82], [2.4, 7.06, 26.37], [7.11, 4.87, 2.14], [8.28, 1.9, 2.77], [4.8, 5.93, 3.02], [5.92, 3.08, 3.52], [5.89, 0.72, 4.5], [5.93, 5.33, 5.13], [8.33, 1.82, 5.27], [8.36, 6.44, 5.86], [8.29, 4.12, 6.86], [4.7, 1.2, 7.42], [5.99, 5.25, 7.62], [7.16, 2.31, 8.21], [7.09, -0.03, 9.25], [7.15, 4.61, 9.75], [4.78, 1.12, 9.89], [4.82, 5.75, 10.63], [4.68, 3.35, 11.49], [5.95, 0.39, 11.95], [6.63, 4.49, 12.25], [8.4, 2.35, 13.25], [5.78, 7.31, 13.99], [7.56, 0.17, 13.81], [5.78, 4.89, 14.78], [5.95, 0.51, 15.5], [6.05, 2.74, 16.36], [4.84, 5.64, 16.98], [8.28, 1.61, 17.16], [7.17, 4.49, 17.74], [7.23, 6.78, 18.73], [7.2, 2.19, 19.35], [4.77, 5.71, 19.51], [4.75, 1.09, 20.1], [4.82, 3.4, 21.09], [8.39, 6.31, 21.68], [7.12, 2.31, 21.87], [5.95, 5.2, 22.43], [6.02, 7.51, 23.43], [6.0, 2.9, 24.06], [8.32, 6.43, 24.2], [8.3, 1.8, 24.78], [8.37, 4.06, 25.83], [7.15, 7.05, 26.37], [2.38, 7.06, 3.67], [3.53, 4.17, 4.32], [1.18, 2.97, 6.06], [2.35, 0.08, 6.64], [3.6, 6.38, 8.42], [0.0, 3.49, 8.99], [2.4, 2.31, 10.72], [2.45, 6.88, 11.46], [1.37, 2.57, 13.73], [3.63, 3.87, 15.63], [2.38, 6.69, 16.21], [1.18, 0.47, 17.93], [0.04, 3.34, 18.56], [2.41, 4.56, 20.31], [1.23, 7.47, 20.89], [0.02, 1.15, 22.65], [3.6, 4.06, 23.25], [1.24, 5.25, 24.97], [1.2, 0.7, 25.58], [7.14, 7.06, 3.68], [8.29, 4.17, 4.32], [5.94, 2.96, 6.06], [7.11, 0.07, 6.66], [8.36, 6.37, 8.42], [4.75, 3.49, 8.97], [7.17, 2.3, 10.75], [7.16, 6.84, 11.37], [5.92, 2.52, 13.74], [8.36, 3.85, 15.54], [7.3, 6.66, 16.11], [5.98, 0.43, 17.97], [4.8, 3.36, 18.53], [7.17, 4.56, 20.3], [6.0, 7.46, 20.88], [4.77, 1.15, 22.64], [8.35, 4.06, 23.26], [6.0, 5.25, 24.97], [5.95, 0.7, 25.58], [-0.99, 5.84, 14.05]], "top_of_the_easiest_route_A": [[0.09, 6.03, 0.62], [2.33, 2.71, 0.8], [2.41, 7.12, 0.99], [1.09, 3.11, 26.73], [-0.12, 5.99, 26.88], [1.19, 0.91, 28.02], [4.85, 6.03, 0.62], [7.09, 2.71, 0.8], [7.17, 7.12, 0.99], [5.85, 3.11, 26.73], [4.64, 5.99, 26.88], [5.94, 0.91, 28.02], [-0.02, 3.61, 1.32], [1.09, 0.76, 1.96], [3.6, 1.86, 27.32], [2.4, 4.92, 28.02], [4.74, 3.61, 1.32], [5.85, 0.76, 1.96], [8.36, 1.86, 27.32], [7.16, 4.92, 28.02], [2.35, 4.87, 2.13], [3.52, 1.89, 2.76], [0.04, 5.92, 3.01], [1.18, 3.07, 3.5], [1.14, 0.71, 4.49], [1.19, 5.31, 5.1], [3.59, 1.8, 5.26], [3.61, 6.42, 5.83], [3.55, 4.11, 6.83], [-0.03, 1.19, 7.41], [1.23, 5.21, 7.58], [2.43, 2.29, 8.18], [2.37, -0.02, 9.18], [2.39, 4.56, 9.68], [0.08, 1.08, 9.93], [0.08, 5.73, 10.49], [0.0, 3.44, 11.52], [1.21, 0.42, 12.12], [2.43, 4.47, 12.09], [3.68, 1.4, 12.92], [2.52, 6.79, 13.77], [2.52, 1.13, 15.28], [1.44, 4.83, 15.09], [1.01, -0.61, 15.18], [0.84, 2.72, 16.21], [0.51, 5.53, 17.49], [3.63, 1.43, 17.3], [2.55, 4.2, 17.57], [2.48, 6.8, 18.8], [2.44, 2.17, 19.35], [-0.09, 5.73, 19.7], [0.01, 1.09, 20.11], [0.05, 3.42, 21.12], [3.62, 6.32, 21.7], [2.36, 2.32, 21.87], [1.19, 5.22, 22.44], [1.26, 7.52, 23.46], [1.24, 2.9, 24.06], [3.56, 6.43, 24.21], [3.54, 1.8, 24.79], [3.61, 4.06, 25.83], [2.39, 7.06, 26.38], [7.11, 4.87, 2.13], [8.28, 1.89, 2.76], [4.8, 5.92, 3.01], [5.94, 3.07, 3.5], [5.9, 0.71, 4.49], [5.94, 5.31, 5.12], [8.35, 1.81, 5.26], [8.37, 6.42, 5.83], [8.31, 4.11, 6.83], [4.73, 1.19, 7.42], [6.01, 5.21, 7.6], [7.19, 2.31, 8.17], [7.12, -0.01, 9.16], [7.15, 4.61, 9.78], [4.82, 1.07, 9.95], [4.83, 5.68, 10.48], [4.77, 3.36, 11.48], [5.97, 0.49, 12.13], [7.3, 4.45, 12.34], [8.53, 1.55, 12.66], [7.26, 6.55, 13.83], [8.24, 1.7, 14.93], [6.11, 4.91, 15.28], [5.81, 0.38, 15.04], [6.1, 2.57, 16.35], [4.58, 5.54, 17.16], [8.25, 1.57, 17.37], [7.23, 4.48, 17.72], [7.16, 6.83, 18.6], [7.14, 2.21, 19.43], [4.77, 5.72, 19.57], [4.73, 1.06, 20.11], [4.8, 3.39, 21.1], [8.34, 6.33, 21.76], [7.12, 2.32, 21.91], [5.93, 5.21, 22.44], [6.01, 7.52, 23.44], [5.99, 2.91, 24.08], [8.32, 6.44, 24.24], [8.3, 1.8, 24.79], [8.37, 4.06, 25.84], [7.14, 7.06, 26.39], [2.39, 7.05, 3.66], [3.54, 4.15, 4.3], [1.2, 2.95, 6.05], [2.37, 0.04, 6.63], [3.61, 6.36, 8.36], [0.02, 3.44, 8.96], [2.43, 2.22, 10.75], [2.44, 6.86, 11.31], [0.15, 5.65, 13.02], [1.25, 2.74, 13.66], [2.26, 6.86, 16.25], [1.15, 0.47, 17.88], [0.08, 3.34, 18.58], [2.4, 4.56, 20.29], [1.24, 7.49, 20.93], [0.01, 1.16, 22.65], [3.59, 4.07, 23.26], [1.24, 5.25, 24.98], [1.19, 0.7, 25.59], [7.15, 7.05, 3.66], [8.3, 4.15, 4.29], [5.95, 2.94, 6.04], [7.12, 0.04, 6.62], [8.36, 6.36, 8.37], [4.79, 3.43, 8.96], [7.17, 2.24, 10.7], [7.18, 6.83, 11.34], [4.84, 5.51, 13.01], [5.98, 2.7, 13.73], [8.55, 5.31, 15.61], [5.97, 0.43, 17.96], [4.84, 3.35, 18.54], [7.13, 4.6, 20.29], [6.0, 7.47, 20.9], [4.76, 1.17, 22.66], [8.35, 4.07, 23.27], [5.99, 5.26, 24.98], [5.95, 0.7, 25.59], [3.8, 3.75, 14.42]]}, "notes_on_the_results": {"doubts": ["For Cl in place of Ti, with one Ti vacancy, at the boundary: in this narrow cell it can travel through its periodic image, by a closed row of displaced atoms or by leaving a part of itself behind, which is no lone defect's route. Such forms, and the hops whose proposed paths do so, were set aside. ", "For Cl in place of Ti, with one Ti vacancy, at the boundary: its route along [1-10] passes a form with an atom on another element's site, and such routes weren't sought systematically.", "For Cl in place of Ti, with one Ti vacancy, at the boundary: its route along the normal to [1-10] passes a form with an atom on another element's site, and such routes weren't sought systematically.", "For Cl in place of Ti, with one Ti vacancy, at the boundary: its highest hop along the normal to [1-10] moves 3 atoms at once, by 7.8 Å in all, in a cell only 8.3 Å wide, so its barrier may depend on that width.", "For Cl in place of Ti, with one Ti vacancy, in the perfect crystal: its lowest form has an atom on another element's site, and might come apart. Such forms weren't sought systematically, so other cells may have one that was missed. In r²SCAN, at the relaxations' settings, it lies 0.32 eV under the lowest relaxed form with none, from which its barriers would be that much lower. The relaxed hops of its routes don't pass that form, so its barriers assume equilibrium between the forms, and leaving it may take more.", "For Cl in place of Ti, with one Ti vacancy, in the perfect crystal: its route in any direction passes a form with an atom on another element's site, and such routes weren't sought systematically."]}, "run_times": ["search for forms and paths on the learned potential PET-MAD, 2 runs (143 atoms): 2,190 to 7,983 s each on 16 vCPUs (Intel Xeon).", "r²SCAN relaxations of forms, paths and saddles in the DFT code, 195 runs (95 to 143 atoms): 48 to 4,549 s each on 8 vCPUs (AMD EPYC, AMD EPYC 9755, Intel Xeon, Intel Xeon 6975P-C).", "search for forms and paths on the learned potential PET-MAD, 40 runs (95 to 143 atoms): 3 to 4,156 s each on 8 vCPUs (AMD EPYC, Intel Xeon).", "r²SCAN relaxations of forms, paths and saddles in the DFT code (143 atoms): 3,473 s on 32 vCPUs (AMD EPYC 9755).", "r²SCAN single point, with a search for lower electronic states, in the DFT code, 17 runs (143 to 384 atoms): 28 to 75 s each on one H100.", "PBEsol stresses of the perfect crystal, for its lattice, in the DFT code (6 atoms): 76 s on 16 vCPUs (AMD EPYC).", "PBEsol single point, with a search for lower electronic states, in the DFT code, 4 runs (143 to 144 atoms): 19 to 28 s each on one H100.", "RPBE stresses of the perfect crystal, for its lattice, in the DFT code (6 atoms): 59 s on 16 vCPUs (AMD EPYC).", "RPBE single point, with a search for lower electronic states, in the DFT code, 4 runs (143 to 144 atoms): 19 to 23 s each on one H100.", "r²SCAN single point, with a search for lower electronic states, in the DFT code (144 atoms): 26 s on one H200.", "r²SCAN single point, with a search for lower electronic states, in the DFT code, 8 runs (95 to 96 atoms): 278 to 546 s each on 8 vCPUs (AMD EPYC, Intel Xeon).", "PBEsol single point, with a search for lower electronic states, in the DFT code, 3 runs (95 to 96 atoms): 150 to 203 s each on 8 vCPUs (AMD EPYC).", "RPBE single point, with a search for lower electronic states, in the DFT code, 3 runs (95 to 96 atoms): 138 to 174 s each on 8 vCPUs (AMD EPYC).", "r²SCAN relaxation (95 atoms): 53 s on 8 vCPUs (AMD EPYC).", "r²SCAN relaxation (383 atoms): 12 s on one H100."]}